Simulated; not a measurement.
{"material": "amorphous SiO₂/largely crystalline HfO₂ with an oxide layer of 50% Ba and 50% Y", "family": "dipole layers between amorphous silica and largely crystalline hafnia", "design": {"dopant": "Y", "codopant": "Ba", "share": 50}, "added_cations_1e14_per_cm2": {"Ba": 3.63, "Y": 3.63}, "method": "Learned potentials made this structure. NEP89 quenched the two films, and PET-MAD relaxed them, and then, with every mass set to 25 u, melted the middle of the stack at 5000 K, held it at 3200 K for 4.5 ps, cooled it to 1400 K in 9 ps and then to 100 K, and relaxed it. r²SCAN at 500 eV (PAW, Γ point, dipole correction) then relaxed it for up to 12 steps, towards 0.12 eV/Å. Atoms tagged 0 stayed where the potentials put them, and those tagged 2 moved as one body. The undoped stacks' and crystalline oxides' values were calculated beforehand in the DFT code, with the same PAW files. A threshold shift is the vacuum step of a blank, which is the same stack with a layer of HfO₂, less this stack's.", "check_against_measurements": "This method missed its check: for six elements, differences between mean shifts were 0.32 V off, where 0.25 was allowed and predicting no change gives 0.44. That supports a large change's direction, and not its size. The other quantities are unchecked. No measured shift was compared for Ba. Measured with Y alone, in other stacks: −0.14 V for 0.1 nm of its oxide, and −0.22 V for 0.7 nm (Zheng et al., IEEE Transactions on Electron Devices, 2022).", "limits": "There is no silicon channel, gate metal or fixed charge, and the layer was put at the interface by hand. The potentials have no explicit long-range electrostatics. PET-MAD's energies favour large dipoles more than r²SCAN's do, so it probably exaggerates differences between layers. The slab's free faces can set its gap. The melt's height is fixed by an assumed volume for each oxide, which the added thickness mostly repeats.", "note": "This is one small glass. Its step scatters from glass to glass by 0.6 to 1.2 V, depending on the layer, so only the mean of many is a prediction. A state's shares are as the DFT code divides it among the atoms, and another division would give other shares.", "zero_of_the_shifts": "The blank only adds HfO₂ to HfO₂, which should shift nothing, yet its vacuum step lies 0.26 ± 0.05 V from that of the stack with no layer, for an unknown cause. So the zero of these shifts is unsure by about that much, and those from the blank were mostly more negative than the measured ones.", "threshold_shift_of_all_cells_V": {"mean": -1.091, "standard_error": 0.063, "cells": 128, "mean_from_the_stack_with_no_layer": -0.827}, "r2SCAN": {"vacuum_step_hafnia_less_silica_eV": -0.234, "slab_gap_eV": 4.21, "highest_filled_state_shares": {"O": 0.95, "Si": 0.0, "Hf": 0.02, "Ba": 0.01, "Y": 0.02}, "lowest_empty_state_shares": {"O": 0.69, "Si": 0.27, "Hf": 0.0, "Ba": 0.03, "Y": 0.01}, "threshold_shift_V": -1.351, "largest_force_left_eV_per_angstrom": 0.071, "dopants": {"Ba": {"effective_coordination_number": 5.23, "oxygen_bond_angstrom": 2.7, "share_of_its_oxygens_on_Si": 0.67, "share_of_its_oxygens_on_Hf": 0.44}, "Y": {"effective_coordination_number": 5.78, "oxygen_bond_angstrom": 2.283, "share_of_its_oxygens_on_Si": 0.59, "share_of_its_oxygens_on_Hf": 0.47}}, "Si_O_Si_bridges": 40, "oxygens_on_one_Si": 16, "O_O_bonds": 0}, "structure_from_the_learned_potentials": {"cell_angstrom": [10.5, 10.5, 30.0], "elements": "O O Si O O O O Si O O O Si O O O Si O Si Si O O O O O O O Si O Si Si O O O Si O O Si O Si O Si O O O O Si O O Si O Si O O O O Si O O Si O O Si Si O O Si Si O Si Si O O O Hf O Hf O Hf Hf Hf Hf Hf O O O O O Hf O O O O O O O Hf O Hf O Hf O Hf O O Hf O Hf O Hf O O O Hf O O O O Hf O O O O O Hf O Hf Hf O O O Hf O Hf O O O O Hf O Hf O O O O Ba Y Y O Y O O O O Ba O Ba O Ba O Y O O", "tags": "011101100111100111110100110110010101000001100110000011000111101100001101111222121222221211121211222122211122121111222122121211211211111122222121111111111111111111", "positions_angstrom": [[8.967, 6.445, 8.522], [7.403, 8.908, 16.996], [2.78, 6.02, 13.044], [4.697, 7.001, 9.975], [9.405, 0.626, 8.408], [6.576, 4.764, 11.027], [9.194, 5.096, 10.655], [9.169, 3.607, 6.653], [5.308, 5.463, 5.694], [9.61, 0.755, 11.099], [8.49, 9.145, 14.597], [7.855, 5.806, 11.298], [2.628, 7.009, 11.687], [7.286, 8.563, 8.285], [1.901, 3.538, 7.935], [8.902, 0.065, 9.829], [8.207, 2.864, 11.674], [2.073, 4.316, 9.332], [9.361, 1.898, 12.306], [3.092, 9.271, 10.056], [4.008, 9.13, 7.774], [3.671, 4.669, 9.484], [6.119, 5.39, 8.126], [0.86, 5.498, 9.195], [1.882, 9.637, 13.516], [5.446, 2.576, 17.664], [3.455, 10.267, 8.77], [1.956, 6.729, 14.282], [2.465, 0.609, 13.922], [6.698, 5.622, 6.575], [3.082, 10.198, 5.612], [8.852, 1.2, 13.623], [2.336, 0.606, 7.946], [7.468, 8.288, 15.517], [7.866, 4.524, 6.228], [0.162, 2.836, 12.517], [9.377, 0.523, 6.781], [7.292, 7.122, 6.219], [1.704, 3.716, 6.332], [3.676, 7.601, 5.479], [1.979, 0.696, 6.351], [9.37, 8.982, 9.806], [7.669, 7.232, 10.539], [3.804, 6.419, 7.659], [4.608, 0.813, 9.292], [6.864, 3.184, 10.886], [5.786, 1.988, 11.37], [8.884, 2.026, 6.328], [8.414, 7.812, 9.196], [9.402, 3.874, 8.238], [4.685, 5.792, 8.85], [0.396, 0.261, 6.203], [1.786, 3.289, 10.548], [2.521, 1.782, 12.724], [2.661, 4.949, 5.769], [9.754, 5.168, 9.143], [0.123, 4.007, 5.97], [2.261, 4.502, 12.783], [5.64, 3.954, 16.73], [4.3, 6.186, 13.554], [7.996, 6.044, 12.848], [7.172, 8.71, 6.651], [1.724, 3.084, 12.172], [6.764, 2.626, 9.318], [8.358, 9.813, 6.282], [4.127, 9.036, 6.158], [3.829, 6.07, 6.076], [2.122, 2.226, 5.775], [3.805, 8.02, 10.958], [6.023, 1.26, 9.873], [5.762, 9.239, 5.985], [7.24, 0.16, 10.043], [2.181, 4.802, 18.856], [7.465, 3.473, 19.085], [4.032, 1.805, 20.16], [3.869, 9.502, 22.986], [0.367, 5.62, 24.466], [2.116, 1.665, 24.09], [3.893, 8.445, 18.885], [7.364, 4.258, 22.996], [5.626, 6.06, 20.469], [2.117, 6.917, 24.094], [9.107, 5.668, 22.515], [7.369, 8.066, 24.521], [9.104, 0.417, 22.503], [0.366, 8.063, 24.517], [3.824, 9.785, 20.813], [0.366, 4.254, 22.992], [7.34, 7.121, 20.685], [3.577, 8.201, 16.784], [0.33, 7.134, 20.534], [5.619, 8.387, 22.706], [0.39, 1.851, 20.447], [2.116, 5.667, 22.511], [2.159, 7.315, 18.841], [0.354, 8.461, 18.946], [7.364, 2.813, 24.519], [7.366, 9.504, 22.987], [9.113, 3.141, 22.703], [9.07, 6.043, 20.503], [9.116, 8.387, 22.703], [0.365, 9.503, 22.988], [7.361, 0.371, 24.461], [0.417, 4.557, 20.794], [7.304, 8.593, 19.007], [0.393, 9.83, 20.79], [9.112, 1.667, 24.089], [5.615, 3.141, 22.705], [2.09, 0.691, 20.283], [5.618, 5.67, 22.513], [5.47, 9.933, 18.759], [5.666, 7.354, 18.799], [0.424, 3.47, 18.947], [5.642, 4.433, 19.358], [3.868, 0.368, 24.46], [2.118, 3.138, 22.7], [0.367, 2.811, 24.512], [9.187, 0.736, 20.233], [5.614, 0.418, 22.501], [3.867, 8.062, 24.517], [7.54, 4.513, 20.898], [2.117, 8.388, 22.702], [8.95, 7.34, 18.816], [5.618, 6.917, 24.099], [2.092, 9.886, 18.736], [3.819, 3.558, 19.03], [5.614, 1.664, 24.09], [0.332, 7.519, 17.066], [7.217, 1.758, 20.178], [0.358, 0.37, 24.459], [5.573, 0.542, 20.417], [2.114, 2.248, 18.627], [2.112, 6.005, 20.475], [9.114, 4.735, 18.972], [7.142, 4.471, 17.261], [9.284, 9.912, 18.739], [7.363, 5.621, 24.477], [9.115, 6.918, 24.099], [3.863, 2.81, 24.519], [3.867, 4.254, 22.994], [2.114, 0.415, 22.507], [3.887, 7.104, 20.57], [3.866, 5.62, 24.468], [3.694, 4.528, 20.883], [3.691, 0.757, 16.872], [6.321, 5.826, 14.221], [3.754, 8.406, 14.434], [5.8, 3.944, 15.133], [2.129, 6.168, 16.895], [7.375, 9.785, 20.745], [0.411, 4.541, 17.069], [7.901, 6.704, 15.544], [4.639, 8.684, 12.153], [9.771, 0.623, 16.015], [4.029, 0.198, 14.358], [10.404, 8.132, 13.095], [9.203, 2.23, 18.597], [6.422, 10.424, 13.154], [1.685, 1.142, 15.232], [9.211, 5.905, 17.085], [6.005, 8.182, 14.745], [4.185, 4.679, 17.139]]}, "structure_after_r2SCAN": {"cell_angstrom": [10.5, 10.5, 30.0], "elements": "O O Si O O O O Si O O O Si O O O Si O Si Si O O O O O O O Si O Si Si O O O Si O O Si O Si O Si O O O O Si O O Si O Si O O O O Si O O Si O O Si Si O O Si Si O Si Si O O O Hf O Hf O Hf Hf Hf Hf Hf O O O O O Hf O O O O O O O Hf O Hf O Hf O Hf O O Hf O Hf O Hf O O O Hf O O O O Hf O O O O O Hf O Hf Hf O O O Hf O Hf O O O O Hf O Hf O O O O Ba Y Y O Y O O O O Ba O Ba O Ba O Y O O", "tags": "011101100111100111110100110110010101000001100110000011000111101100001101111222121222221211121211222122211122121111222122121211211211111122222121111111111111111111", "positions_angstrom": [[8.967, 6.445, 8.522], [7.555, 9.222, 16.681], [2.873, 6.0, 12.971], [4.721, 7.021, 9.936], [9.405, 0.626, 8.408], [6.598, 4.797, 10.814], [9.24, 5.181, 10.666], [9.169, 3.607, 6.653], [5.308, 5.463, 5.694], [9.622, 0.72, 11.124], [8.501, 9.337, 14.245], [7.842, 5.816, 11.249], [2.674, 7.006, 11.633], [7.286, 8.563, 8.285], [1.901, 3.538, 7.935], [8.919, 0.06, 9.833], [8.321, 2.906, 11.269], [2.068, 4.334, 9.317], [9.318, 1.999, 12.183], [3.06, 9.265, 10.021], [4.008, 9.13, 7.774], [3.665, 4.68, 9.48], [6.119, 5.39, 8.126], [0.86, 5.498, 9.195], [1.901, 9.613, 13.284], [5.514, 2.701, 17.464], [3.455, 10.267, 8.77], [2.08, 6.716, 14.223], [2.411, 0.592, 13.722], [6.698, 5.622, 6.575], [3.082, 10.198, 5.612], [8.616, 1.517, 13.501], [2.336, 0.606, 7.946], [7.553, 8.492, 15.248], [7.866, 4.524, 6.228], [0.141, 2.885, 12.47], [9.377, 0.523, 6.781], [7.292, 7.122, 6.219], [1.704, 3.716, 6.332], [3.676, 7.601, 5.479], [1.979, 0.696, 6.351], [9.382, 8.978, 9.785], [7.661, 7.263, 10.538], [3.804, 6.419, 7.659], [4.608, 0.813, 9.292], [6.897, 3.231, 10.656], [5.845, 2.078, 11.247], [8.884, 2.026, 6.328], [8.414, 7.812, 9.196], [9.402, 3.874, 8.238], [4.685, 5.792, 8.85], [0.396, 0.261, 6.203], [1.741, 3.292, 10.49], [2.492, 1.769, 12.548], [2.661, 4.949, 5.769], [9.754, 5.168, 9.143], [0.123, 4.007, 5.97], [2.294, 4.5, 12.711], [5.715, 3.983, 16.438], [4.404, 6.177, 13.424], [7.937, 5.952, 12.807], [7.172, 8.71, 6.651], [1.702, 3.103, 12.103], [6.712, 2.618, 9.115], [8.358, 9.813, 6.282], [4.127, 9.036, 6.158], [3.829, 6.07, 6.076], [2.122, 2.226, 5.775], [3.817, 8.034, 10.903], [6.04, 1.276, 9.788], [5.762, 9.239, 5.985], [7.256, 0.187, 9.997], [2.341, 5.051, 18.571], [7.604, 3.748, 18.776], [4.159, 2.089, 19.915], [4.024, 9.824, 22.667], [0.522, 5.943, 24.147], [2.271, 1.988, 23.77], [4.051, 8.691, 18.589], [7.519, 4.58, 22.677], [5.79, 6.331, 20.144], [2.272, 7.24, 23.775], [9.262, 5.99, 22.196], [7.524, 8.388, 24.202], [9.26, 0.739, 22.184], [0.522, 8.386, 24.198], [3.972, 10.074, 20.499], [0.521, 4.577, 22.672], [7.49, 7.434, 20.365], [3.706, 8.37, 16.515], [0.469, 7.425, 20.214], [5.774, 8.71, 22.386], [0.523, 2.134, 20.153], [2.271, 5.989, 22.192], [2.298, 7.581, 18.546], [0.511, 8.728, 18.623], [7.519, 3.135, 24.2], [7.521, 9.826, 22.667], [9.268, 3.464, 22.384], [9.21, 6.341, 20.181], [9.271, 8.71, 22.383], [0.52, 9.825, 22.669], [7.516, 0.693, 24.142], [0.562, 4.856, 20.479], [7.448, 8.873, 18.7], [0.541, 10.119, 20.47], [9.267, 1.989, 23.77], [5.77, 3.463, 22.386], [2.228, 0.963, 19.99], [5.773, 5.992, 22.194], [5.608, 10.19, 18.452], [5.832, 7.608, 18.463], [0.568, 3.727, 18.668], [5.795, 4.726, 18.992], [4.023, 0.69, 24.14], [2.273, 3.46, 22.381], [0.522, 3.133, 24.193], [9.327, 1.014, 19.925], [5.769, 0.74, 22.182], [4.022, 8.384, 24.198], [7.658, 4.834, 20.573], [2.272, 8.71, 22.383], [9.095, 7.615, 18.483], [5.773, 7.239, 23.78], [2.236, 10.146, 18.436], [3.969, 3.805, 18.768], [5.769, 1.986, 23.77], [0.49, 7.739, 16.744], [7.354, 2.059, 19.867], [0.513, 0.692, 24.14], [5.711, 0.831, 20.095], [2.255, 2.502, 18.355], [2.261, 6.29, 20.161], [9.243, 5.004, 18.656], [7.233, 4.57, 16.852], [9.437, 10.19, 18.423], [7.518, 5.943, 24.158], [9.27, 7.24, 23.779], [4.018, 3.132, 24.2], [4.022, 4.576, 22.674], [2.269, 0.737, 22.187], [4.05, 7.383, 20.246], [4.021, 5.942, 24.149], [3.882, 4.833, 20.572], [3.658, 0.993, 16.599], [6.378, 5.871, 14.262], [3.819, 8.484, 14.237], [5.814, 3.843, 14.846], [2.288, 6.346, 16.618], [7.53, 10.093, 20.416], [0.578, 4.75, 16.788], [8.078, 6.945, 15.315], [4.67, 8.739, 12.048], [9.618, 0.906, 15.836], [3.981, 0.257, 14.177], [10.445, 8.072, 13.098], [9.342, 2.493, 18.292], [6.394, 10.58, 13.03], [1.578, 1.127, 14.994], [9.42, 6.146, 16.785], [6.063, 8.284, 14.582], [4.317, 4.823, 16.804]]}, "run_times": ["melt and quench of 2 cells with the learned potential PET-MAD, 64 runs (162 atoms): 2,029 to 4,530 s each on 4 vCPUs (AMD EPYC, Intel Xeon).", "r²SCAN relaxation, 128 runs (162 atoms): 105 to 1,453 s each on 16 vCPUs (AMD EPYC, Intel Xeon).", "HSE06 single point, 4 runs (162 atoms): 361 to 460 s each on 16 vCPUs (AMD EPYC)."]}